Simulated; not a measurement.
{"formula": "NaBC4O8", "space_group": "Cmcm", "property": "surface energy and band edges", "of": {"face": "(1 0 1)", "termination": "half a plane of O, with half a plane of O at 0.20 Å, half a plane of C at 0.49 Å, half a plane of NaB at 1.03 Å, half a plane of C at 1.57 Å, half a plane of O at 1.86 Å, half a plane of O at 2.05 Å and 2 O at 2.80 Å beneath it as cut"}, "method": {"name": "r²SCAN on a slab, with HSE06 for the band edges that are marked so", "program": "dft", "known_error": "In our tests on ten faces, ionisation energies were on average 0.4 eV off in HSE06 and 0.8 in r²SCAN, and up to 1.1 and 1.7 too low (MgO), and seven faces' affinities 0.3 and 0.4 eV off on average, and up to 0.9 and 1.2; the surface energy is untested."}, "notes": ["The band edges are the crystal's own, and leave out the face's states in the gap.", "The cut isn't flat, but goes round some atoms.", "The cut breaks 6.9 Na–O (2.52 to 3.00 Å) bonds per nm², for the two new faces together.", "The slab is bare and stoichiometric. A learned potential (PET-OMat) chose its cut and starting positions, from which r²SCAN relaxed it, with its middle held. A reconstruction may have been missed.", "The remaining notes are on the crystal's structure and ground state.", "The gap in r²SCAN is typically 20 to 30% too narrow, by our tests."], "values": {"surface_energy_J_per_m2": 0.15, "ionisation_energy_eV": 8.09, "electron_affinity_eV": 4.05, "ionisation_energy_hse06_eV": 8.99, "electron_affinity_hse06_eV": 3.58, "gap_at_face_eV": 3.84, "filled_surface_states_above_valence_top_eV": 0.2, "tensile_surface_stress_averaged_over_directions_N_per_m": 0.2, "outer_atoms_move_out_from_slab_middle_A": {"O": 0.04}}, "structure": {"cell": {"a": 8.075, "b": 10.301, "c": 7.795}, "sites": [["Na", "4c", 0, 0.068, 0.25], ["B", "4c", 0, 0.5671, 0.25], ["C", "8f", 0, 0.2247, 0.652], ["C", "8g", 0.0948, 0.3587, 0.25], ["O", "8f", 0, 0.1288, 0.5632], ["O", "8f", 0, 0.3465, 0.5997], ["O", "8g", 0.1458, 0.48, 0.25], ["O", "8g", 0.1793, 0.2621, 0.25]], "relaxed_in": "r²SCAN", "starting_structure": "a measured one from the Crystallography Open Database", "slab": {"atoms": 168, "thickness_A": 16.8, "surface_cell": {"a": 10.3, "b": 11.22, "gamma": 90.0}}}, "ground_state": {"method": "r²SCAN", "program": "dft", "energy_above_hull_meV_per_atom": 82, "magnetic_order": "none"}, "notes_on_the_results": {"notes": ["Another cut of this face gives 0.14 J/m²."]}, "run_times": {"this_property": ["The learned potential PET-OMat, first guess at the structure, which DFT may not use (28 atoms): 11 s on 4 vCPUs (AMD EPYC).", "The learned potential PET-OMat, screening and relaxations of candidate slabs, 4 runs: from 1.9 min (at most 128 atoms, 1 face) to 9.8 min (at most 128 atoms, 13 faces) on 16 vCPUs (AMD EPYC), summing to 20 min.", "r²SCAN relaxation in a fixed cell, 8 runs (cell with vacuum): from 25 s (56 atoms, 9 k-points, 5 steps) to 3.5 min (112 atoms, 4 k-points, 14 steps) on 16 vCPUs (Intel Xeon), summing to 11 min.", "r²SCAN single point, 11 runs (cell with vacuum): from 17 s (84 atoms, 6 k-points) to 98 s (168 atoms, 4 k-points) on 16 vCPUs, summing to 8.0 min.", "r²SCAN single point, 4 runs: from 21 s (28 atoms, 36 k-points) to 32 s (28 atoms, 4×4×4 k-mesh) on 4 vCPUs (Intel Xeon), summing to 1.9 min.", "r²SCAN single point with band energies, 4 runs (cell with vacuum): from 54 s (140 atoms, 6 k-points, bands at 14 k-points) to 3.0 min (168 atoms, 4 k-points, bands at 14 k-points) on 16 vCPUs (Intel Xeon), summing to 7.0 min.", "r²SCAN single point with band energies, 2 runs (28 atoms, bands at 1 k-point): 15 s (3×3×3 k-mesh) and 19 s (36 k-points) on 4 vCPUs (Intel Xeon).", "HSE06 single point with band energies (28 atoms, 3×3×3 k-mesh, bands at 6 k-points): 18 s on 16 vCPUs (Intel Xeon).", "HSE06 single point, 4 runs (4 k-points, cell with vacuum): from 24 s (56 atoms) to 5.3 min (112 atoms) on 16 vCPUs (Intel Xeon), summing to 12 min.", "Together these used 16 vCPU-hours.", "These runs were for 4 cuts of its faces together."]}}